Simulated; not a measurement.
{"formula": "Y11Co4Zn9", "space_group": "Cmmm", "property": "relaxed structure and formation energy", "method": {"name": "r²SCAN", "program": "dft", "known_error": "On magnetic metals in our tests, it missed measured formation enthalpies by 0.08 eV per atom and volumes by 2% on average. Its competing phases and elements may have used any of our builds. Put on one zero, their energies agreed within 0.13 meV per atom in nine of ten, but about one magnetic run in fifty ended in another state."}, "notes": ["A learned potential took the relaxation's first steps, and DFT finished it. No distortion of lower symmetry was looked for, except any that an order of spins or orbitals brings, so the crystal may be unstable against one.", "The hull is built from a list of measured and predicted phases of these elements, in the same method. Most of those were relaxed by a learned potential and then loosely by DFT, which in a few left the potential's cell as it was.", "In our tests the cohesive energies of 22 transition metals missed by 0.4 eV per atom on average, and a compound carries its elements' errors in proportion.", "The states at the Fermi level are averaged over about 0.1 eV.", "A label such as Y1 counts that element's sites, in the structure's order.", "The formation energy is relative to hcp Y (ferromagnetic in r²SCAN, unlike the real metal; the moments lower that metal by about 40 meV per Y atom), ferromagnetic fcc Co (lower in r²SCAN than its usual form) and hcp Zn.", "Our list of phases has no other structure of this formula, so none was compared.", "r²SCAN puts the magnetic metals Cr, Fe and Co too low in energy beside many of their compounds, so one that has been made can seem unstable, most of all where that element is among its competing phases. In our tests, the formation energies of CoSb, Co₂P, Zr₂Co, HfCo₂, FeGe, FeSi and Cr₃Si lay about 0.1 to 0.2 eV per atom above measured ones, but those of Pt's alloys with Cr or Fe (CrPt₃, FePt, FePt₃ and Fe₃Pt) lay about as far below.", "r²SCAN can give a metal moments that are too large, or that the real one lacks, and can choose the wrong order."], "values": {"formation_energy_eV_per_atom": -0.282, "energy_above_hull_meV_per_atom": 42, "cohesive_energy_eV_per_atom": 3.51, "band_gap_eV": 0.0, "states_at_fermi_level_per_eV_per_atom": 0.56, "unenhanced_sommerfeld_coefficient_mJ_per_K2_per_mol_of_atoms": 1.33, "density_g_per_cm3": 5.9, "volume_Å3_per_atom": 21.12, "magnetic_order": "ferromagnetic", "kind_of_order_is_decided_in_this_method": true, "net_moment_μB_per_formula_unit": 1.49, "dimensions_of_bonding": 3, "is_polar": false, "nearest_neighbours_Å": {"Co–Zn": 2.65, "Y–Co": 2.78, "Zn–Zn": 2.9, "Y–Zn": 3.02}, "neighbours": {"Y1": "8 Zn at 3.04 Å and 4 Y (2 at 3.47 and 2 at 3.58 Å)", "Y2 and Y4": "4 Co at 2.78 to 2.79 Å, 6 Zn at 3.07 to 3.44 Å and 4 Y at 3.48 to 3.58 Å", "Y3": "8 Zn (4 at 3.02 and 4 at 3.27 Å) and 5 Y (2 at 3.43, 1 at 3.47 and 2 at 3.58 Å)", "Y5": "2 Co at 2.85 Å, 6 Zn (2 at 3.03, 2 at 3.04 and 2 at 3.32 Å) and 6 Y at 3.41 to 3.58 Å", "Co": "3 Zn (1 at 2.65, 1 at 3.05 and 1 at 3.08 Å) and 6 Y (2 at 2.78, 2 at 2.79 and 2 at 2.85 Å)", "Zn1": "4 Co at 2.65 Å and 8 Y (4 at 3.36 and 4 at 3.44 Å)", "Zn2 and Zn3": "1 Zn at 2.90 to 3.04 Å, 8 Y at 3.02 to 3.32 Å and 1 Co at 3.05 to 3.08 Å"}, "shortest_distances_of_other_pairs_Å": {"Co–Co": 3.58}, "lowest_mixture_of_other_formulas": [{"formula": "YZn", "space_group": "Pm-3m", "share_of_atoms": 0.55, "formation_energy_eV_per_atom": -0.385, "structure_is_from": "the Materials Project"}, {"formula": "Y4CoZn3", "space_group": "P4/mmm", "share_of_atoms": 0.267, "formation_energy_eV_per_atom": -0.322, "structure_is_from": "Alexandria"}, {"formula": "Y3Co8", "space_group": "Im-3m", "share_of_atoms": 0.183, "formation_energy_eV_per_atom": -0.14, "structure_is_by_analogy": true}], "energy_above_that_mixture_meV_per_atom": 42}, "structure": {"cell": {"a": 13.742, "b": 20.59, "c": 3.583}, "sites": [["Y", "2a", 0, 0, 0], ["Y", "4g", 0.2865, 0, 0], ["Y", "4i", 0, 0.1684, 0], ["Y", "4i", 0, 0.3619, 0], ["Y", "8p", 0.2494, 0.1672, 0], ["Co", "8q", 0.1374, 0.4096, 0.5], ["Zn", "2c", 0.5, 0, 0.5], ["Zn", "8q", 0.1056, 0.2631, 0.5], ["Zn", "8q", 0.14, 0.0739, 0.5]], "relaxed_in": "r²SCAN", "before_relaxation": {"source": "a calculated one from the Alexandria database", "space_group": "Cmmm", "cell": {"a": 13.661, "b": 20.43, "c": 3.624}, "sites": [["Y", "2a", 0, 0, 0], ["Y", "4g", 0.2947, 0, 0], ["Y", "4i", 0, 0.169, 0], ["Y", "4i", 0, 0.3691, 0], ["Y", "8p", 0.2489, 0.1671, 0], ["Co", "8q", 0.1436, 0.4051, 0.5], ["Zn", "2c", 0.5, 0, 0.5], ["Zn", "8q", 0.1046, 0.2657, 0.5], ["Zn", "8q", 0.1418, 0.0729, 0.5]]}}, "notes_on_the_results": {"notes": ["The relaxed crystal is itself among the listed phases, one from Alexandria."]}, "run_times": {"relaxation_and_ground_state": ["The learned potential PET-OMat, first guess at the structure, which DFT may not use (24 atoms): 10 s on 4 vCPUs (Intel Xeon).", "r²SCAN single point, 2 runs (24 atoms): 18 s (64 k-points, light settings) and 54 s (20 k-points, spin-polarised) on 4 vCPUs.", "r²SCAN single point, 22 runs (spin-polarised): from 15 s (24 atoms, 64 k-points, light settings) to 4.0 min (48 atoms, 48 k-points, light settings) on 16 vCPUs, summing to 18 min.", "r²SCAN relaxation (24 atoms, 99 k-points, spin-polarised, 6 steps): 47 s on 16 vCPUs (AMD EPYC).", "r²SCAN single point with band energies (24 atoms, 168 k-points, bands at 112 k-points, spin-polarised): 84 s on 16 vCPUs (Intel Xeon).", "Together these used 5.6 vCPU-hours."]}}